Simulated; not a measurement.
{"formula": "V3Ge", "space_group": "Pm-3n", "property": "an error bar on a formation energy", "method": {"name": "BEEF-vdW's ensemble, starting from the crystal as relaxed in r²SCAN", "program": "VASP 6.6.1", "settings": {"compare": "elements"}, "run_in": "BEEF-vdW", "as_run": ["Energies in BEEF-vdW, by VASP. Each spread is one standard deviation over its ensemble of functionals, with the structures and densities held.", "The crystal was relaxed again in BEEF-vdW, from its ground state's magnetic order, and its volume grew by 2.0% and it lost its moments."], "by_quantity": ["formation energy: BEEF-vdW, with its ensemble's spread"], "in_general": "The crystal, its elements and competing phases are relaxed in BEEF-vdW, which has an ensemble of variants (Wellendorff et al., 2012). All variants are GGAs with the same dispersion, so their spread misses shared errors. Of our 124 nonmagnetic compounds, 65% had a measured enthalpy within one spread. BEEF-vdW's formation enthalpies averaged 0.18 eV per atom too shallow for insulators, 0.12 for carbides, nitrides and borides, and about right for intermetallics. VASP gives the energies, their parts, forces and stresses, and ASE makes the ensemble's members from the parts. Our own scripts step the structures to their minima, take differences between phases, and work out the members' spread and shares."}, "notes": ["Energies in BEEF-vdW, by VASP. Each spread is one standard deviation over its ensemble of functionals, with the structures and densities held.", "It wasn't set against any competing phase.", "All the ensemble's functionals are GGAs, so its spread leaves out what a U or exact exchange would do to d or f electrons with moments. Our 124 test compounds had no moments."], "values": {"formation_energy_in_BEEF-vdW_in_eV_per_atom": -0.314, "spread_of_the_formation_energy_over_BEEF-vdW's_ensemble_in_eV_per_atom": 0.099}, "structure": {"cell": {"a": 4.735}, "sites": [["V", "6c", 0.25, 0, 0.5], ["Ge", "2a", 0, 0, 0]], "relaxed_in": "r²SCAN", "starting_structure": "a measured one from the Crystallography Open Database"}, "notes_on_the_results": {"notes": ["The crystal was relaxed again in BEEF-vdW, from its ground state's magnetic order, and its volume grew by 2.0% and it lost its moments.", "Formation energy: −0.314 eV per atom, with a spread of 0.099, from bcc V (space group Im-3m) and Ge (space group Fd-3m)."], "on_the_method": {"uncertainty_of_the_calculation": {"formation energy": "0.1 eV per atom"}}}, "run_times": {"this_calculation": ["VASP, BEEF-vdW single point, 4 runs (8 atoms): from 44 s (54 k-points, spin-polarised, light settings) to 2.6 min (500 k-points, spin-polarised) on 16 vCPUs (AMD EPYC), summing to 6.1 min.", "The learned potential PET-OMat, finite-difference Hessian to precondition DFT's relaxation, 2 runs (8 atoms): 8 to 10 s each on 4 vCPUs (AMD EPYC).", "VASP, BEEF-vdW relaxation, 2 runs (8 atoms, 256 k-points, spin-polarised, 2 steps): 2.9 to 3.6 min each on 16 vCPUs (AMD EPYC).", "VASP, BEEF-vdW single point with its error ensemble, 3 runs: from 20 s (2 atoms, 13×13×13 k-mesh) to 53 s (8 atoms, 500 k-points) on 16 vCPUs (AMD EPYC), summing to 95 s.", "Together these used 3.8 vCPU-hours."]}}